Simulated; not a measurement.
{"formula": "SmPO4", "space_group": "P2_1/c", "property": "relaxed structure and ground state", "method": {"name": "B3LYP", "program": "our DFT code", "in_general": "The crystal is relaxed with density functional theory in our DFT code, a plane-wave PAW code, using B3LYP, a hybrid functional that was fitted to molecules, with a fifth of exact exchange, with spin. DFT starts from a learned potential's guess (PET-MAD or PET-OMat) where that lies near the starting structure, and from the starting structure too where the guess goes far. A few collinear magnetic orders are tried wherever a moment survives, and the relaxation keeps the starting symmetry unless such an order lowers it. All this is at 0 K, for perfectly ordered crystals, without zero-point energy, spin–orbit coupling, a Hubbard U or long-range dispersion forces. Here r²SCAN relaxes each crystal first and searches its magnetic orders. B3LYP then relaxes it again on a coarser k-mesh, and its energy is corrected to the usual mesh by the change that r²SCAN shows between the two. In HSE06, where we tested it, that leaves an error of about 2 meV per atom in an insulator, and up to 20 in a metal. Where both functionals give a crystal no moments and a gap of over 0.15 eV, and r²SCAN shows that the coarser mesh displaces its structure, that is corrected in the same way.", "caveats": ["Holding 4f in the core can leave false steps in formation energy against La and Lu, which keep it in the valence. We haven't measured them in B3LYP. A frozen 4f shell overstates the lanthanides' contraction. In our r²SCAN tests against measured cells, insulators' volumes were typically 2% too large with Pr or Nd and 1 to 2% too small with Dy to Tm, against 0.5% too large with Y, La or Lu.", "Our PAW files hold the 4f electrons of Sm in the core, as those of a trivalent ion, so its 4f moments and levels are left out unless a method treats that shell by name."]}, "notes": ["Sm is calculated as trivalent, with its 4f electrons held in the core, so their moment and levels are left out. Its PAW file is pslibrary's, regenerated by Quantum ESPRESSO 7.5's atomic code with an added f projector that was set by agreement with VASP.", "Holding 4f in the core can leave false steps in formation energy against La and Lu, which keep it in the valence. We haven't measured them in B3LYP. A frozen 4f shell overstates the lanthanides' contraction. In our r²SCAN tests against measured cells, insulators' volumes were typically 2% too large with Pr or Nd and 1 to 2% too small with Dy to Tm, against 0.5% too large with Y, La or Lu."], "values": {"volume_Å3_per_atom": 12.25, "density_g_per_cm3": 5.54, "formation_energy_eV_per_atom": -3.219, "band_gap_eV": 7.77, "least_direct_gap_eV": 7.79, "magnetic_order_without_4f_moments": "none"}, "structure": {"cell": {"a": 6.425, "b": 6.963, "c": 8.111, "beta": 125.87}, "sites": [["Sm", "4e", 0.1902, 0.1541, 0.284], ["P", "4e", 0.3083, 0.6593, 0.1978], ["O", "4e", 0.1201, 0.6683, 0.6172], ["O", "4e", 0.1839, 0.5035, 0.2483], ["O", "4e", 0.3414, 0.5982, 0.032], ["O", "4e", 0.4161, 0.2083, 0.1231]], "relaxed_in": "B3LYP", "starting_structure": "a measured one from the Crystallography Open Database", "before_relaxation": {"space_group": "P2_1/c", "cell": {"a": 6.365, "b": 6.888, "c": 8.049, "beta": 126.3}, "sites": [["Sm", "4e", 0.1834, 0.1564, 0.2815], ["P", "4e", 0.3096, 0.6618, 0.1966], ["O", "4e", 0.1186, 0.6659, 0.6178], ["O", "4e", 0.1906, 0.502, 0.2501], ["O", "4e", 0.3354, 0.6025, 0.0252], ["O", "4e", 0.4104, 0.2125, 0.1217]]}}, "measured": ["Measured at an unlisted temperature: a = 6.365 Å, b = 6.888 Å, c = 8.049 Å and β = 126.30° (Ni et al., American Mineralogist 80, 21, 1995; COD 9001651). The relaxed volume is 3.4% larger. In the measured cell, the relaxed fractional coordinates put every atom within 0.06 Å of its measured place."], "notes_on_the_results": {"notes": ["Relaxed SmPO₄: space group P2_1/c, 24 atoms in the primitive cell, 12.25 Å³ per atom, 5.54 g/cm³", "Neighbours: Sm has 9 O at 2.41 to 2.83 Å [1 more O at 3.31 Å]. P has 4 O (1 at 1.53, 2 at 1.54 and 1 at 1.55 Å). O1 has 1 P at 1.55 Å and 3 Sm (1 at 2.52, 1 at 2.64 and 1 at 2.83 Å). O2 has 1 P at 1.54 Å and 2 Sm at 2.45 and 2.49 Å. O3 has 1 P at 1.54 Å and 2 Sm at 2.41 and 2.48 Å. O4 has 1 P at 1.53 Å and 2 Sm at 2.43 and 2.48 Å. The shortest Sm–P distance is 3.14 Å.", "Formation energy: −3.219 eV per atom, from rhombohedral Sm (space group R-3m), black P (space group Cmce; measured enthalpies start from red P or else from white P, which lies higher) and O₂ molecules.", "Magnetism: no moments. Sm's 4f moment is left out, since its 4f electrons are held in the core.", "r²SCAN had relaxed the crystal to 11.88 Å³ per atom.", "Band gap (B3LYP): 7.77 eV, indirect, from the zone-boundary point k = (0.5, 0, 0) to Γ. The least direct gap is 7.79 eV, at Γ. On this structure r²SCAN's gap is 6.27 eV, and its least direct gap is 6.30 eV. Here k is in the reciprocal axes of the conventional cell."]}, "run_times": {"this_calculation": ["The learned potential PET-OMat, first guess at the structure, which DFT may not use (24 atoms): 10 s on 4 vCPUs (AMD EPYC).", "Our DFT code, r²SCAN single point, 2 runs (24 atoms): 7 s (12 k-points) and 18 s (36 k-points, spin-polarised) on 4 vCPUs (AMD EPYC).", "Our DFT code, r²SCAN single point, 2 runs (24 atoms): 6 s (150 k-points) and 14 s (144 k-points) on 16 vCPUs.", "Our DFT code, r²SCAN relaxation (24 atoms, 36 k-points, 5 steps): 20 s on 16 vCPUs (Intel Xeon).", "Our DFT code, B3LYP relaxation (24 atoms, 12 k-points, 8 steps): 5.1 min on 16 vCPUs (Intel Xeon).", "Our DFT code, r²SCAN single point with band energies (24 atoms, 36 k-points, bands at 99 k-points): 8 s on 16 vCPUs (AMD EPYC).", "Our DFT code, r²SCAN single point with band energies (24 atoms, 36 k-points, bands at 18 k-points): 11 s on 4 vCPUs (AMD EPYC).", "Our DFT code, B3LYP single point with band energies (24 atoms, 3×3×3 k-mesh, bands at 4 k-points): 73 s on 16 vCPUs (AMD EPYC).", "Together these used 2.0 vCPU-hours."]}}